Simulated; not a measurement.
{"formula": "LiAgIn2S4", "space_group": "I-4", "property": "spin–orbit splittings at the band edges", "method": {"name": "r²SCAN with spin–orbit coupling", "program": "dft", "known_error": "In our tests on 11 semiconductors with no atom heavier than tellurium, r²SCAN's split-off energies were typically 5% under the measured ones (in Carrier and Wei, arXiv:cond-mat/0403409), while its gaps are usually too narrow, and its spin splittings have had only one test against measurement (Sakano et al., arXiv:1205.3005)."}, "notes": ["The bands, and so the gap, were made self-consistent with spin–orbit coupling, with no atom moved.", "The remaining notes are on the crystal's structure and ground state.", "r²SCAN puts Cu's and Ag's filled d levels too high, so such a compound's gap is typically 0.6 to 1.1 eV too narrow, and can close."], "structure": {"cell": {"a": 5.807, "c": 11.26}, "sites": [["Li", "2a", 0, 0, 0], ["Ag", "2c", 0, 0.5, 0.25], ["In", "2b", 0, 0, 0.5], ["In", "2d", 0, 0.5, 0.75], ["S", "8g", 0.2416, 0.254, 0.8791]], "relaxed_in": "r²SCAN", "starting_structure": "a calculated one, made by putting other elements into a structure from the Materials Project or the Crystallography Open Database and relaxing it with the learned potential PET-OMat"}, "values": {"r²SCAN_gap_without_the_coupling_eV": 1.75, "r²SCAN_gap_with_the_coupling_eV": 1.73, "valence_top_at": "Γ", "conduction_bottom_at": "Γ", "valence_spin_splitting_meV": 0, "valence_spin_splitting_coefficient_α_eV_Å": "under 0.05", "conduction_spin_splitting_meV": 0, "conduction_spin_splitting_coefficient_α_eV_Å": "under 0.05"}, "ground_state": {"method": "r²SCAN", "program": "dft", "energy_above_hull_meV_per_atom": 0, "magnetic_order": "none"}, "notes_on_the_results": {"notes": ["Without the coupling, the valence edge at Γ has three levels within 4.5 meV. With it, the second pair of levels there lies 16 meV lower than the first, and the third 22 meV lower. The closest fit to one threefold level has a split-off energy of 18 meV, with the reverse of the coupling's sign in p orbitals. That doesn't count as a value, since unrelated levels can fit so small an energy by chance.", "Without the coupling, the conduction edge isn't a threefold level that lies clear of the other bands, so it gets no split-off energy.", "Spins at the valence edge: the band's two branches lie within 1 meV of each other. Near Γ they have no splitting that is linear in k, or one with a coefficient under 0.05 eV Å. The fit gives about 0.040, which is too small to be resolved here.", "Spins at the conduction edge: the band's two branches lie within 1 meV of each other. Near Γ they have no splitting that is linear in k, or one with a coefficient under 0.05 eV Å. The fit gives about 0.015, which is too small to be resolved here."]}, "run_times": {"this_property": ["r²SCAN+SOC single point with band energies (8 atoms, 4×4×4 k-mesh, with a search for the band edges over many further k-points): 13 s on 16 vCPUs (AMD EPYC)."]}}